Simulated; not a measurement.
{"formula": "Rb2Ag2ThTe4", "space_group": "C2/m", "property": "electric field gradients and quadrupole couplings", "method": {"name": "r²SCAN+rVV10", "program": "dft", "known_error": "In our tests on 74 crystals, 83 quadrupole couplings of various elements lay typically 10% from the measured ones, and within 25% four times in five, though small ones can be far off."}, "notes": ["The gradients are for atoms at rest. Vzz is the tensor's principal value of largest size. A coupling is the size of eQVzz/h, for the isotope's tabulated quadrupole moment Q (Stone, IAEA, INDC(NDS)-0833, 2021). A site's number counts its element's sites in the structure's order.", "Spin–orbit coupling is left out, which can move the gradients at and beside Th and Te. In our tests it moved some heavy elements' by next to nothing, and Bi's in Bi₂Se₃ by over half.", "We haven't compared a gradient at Th with measurement, so the known error doesn't cover it.", "The remaining notes are on the crystal's structure and ground state.", "r²SCAN+rVV10 puts Cu's and Ag's filled d levels too high, so such a compound's gap is typically 0.6 to 1.1 eV too narrow, and can close."], "caution": "Some of these results are doubtful; see the notes after them.", "structure": {"cell": {"a": 16.466, "b": 4.545, "c": 8.642, "beta": 109.68}, "sites": [["Rb", "4i", 0.135, 0, 0.5706], ["Ag", "4i", 0.3157, 0, 0.0103], ["Th", "2a", 0, 0, 0], ["Te", "4i", 0.1981, 0, 0.1963], ["Te", "4i", 0.4853, 0, 0.2427]], "relaxed_in": "r²SCAN+rVV10", "starting_structure": "a calculated one from the Alexandria database"}, "values": {"sites": {"Rb": {"Vzz_1e21_V_per_m2": -1.28, "asymmetry": 0.11, "Vzz_axis": "at 55° to its shortest bond (to Te)", "isotope": "87Rb", "quadrupole_coupling_size_MHz": 4.12, "highest_NQR_line_MHz": 2.06}, "Ag": {"Vzz_1e21_V_per_m2": 1.68, "asymmetry": 0.62}, "Th": {"Vzz_1e21_V_per_m2": 11.0, "asymmetry": 0.97, "isotope": "229Th", "quadrupole_coupling_size_MHz": 825, "highest_NQR_line_MHz": 219}, "Te1": {"Vzz_1e21_V_per_m2": -16.0, "asymmetry": 0.78}, "Te2": {"Vzz_1e21_V_per_m2": 11.1, "asymmetry": 0.35}}}, "ground_state": {"method": "r²SCAN+rVV10", "program": "dft", "energy_above_hull_meV_per_atom": 0, "magnetic_order": "none"}, "notes_on_the_results": {"notes": ["Where the asymmetry is near 1, Vzz's sign and axis say little."]}, "run_times": {"this_property": ["r²SCAN+rVV10 single point with electric field gradients (9 atoms, 128 k-points): 48 s on 4 vCPUs (Intel Xeon)."]}}